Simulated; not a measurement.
{"formula": "Ti4MnAl3", "space_group": "P4/mmm", "property": "orbital make-up of the electronic states", "method": {"name": "r²SCAN, with Löwdin's projections of the states", "program": "our DFT code", "known_error": "In our tests on 61 crystals, our DFT code and VASP agreed within 0.05 eV on a centre and 1 point on a share nine times in ten, but another choice of orbitals often changes a share by 10 to 60% of itself, and typically moves a centre by 0.1 eV, or by 0.3 for an early metal's d and 0.7 for a metal's p."}, "notes": ["Our DFT code projects the states on free atoms' orbitals, made orthogonal by Löwdin's method, and our own script averages over energy, so counts and shares are approximate.", "A shell's centre is the mean energy of the middle 80% of its filled states, over all its element's atoms, and its marks are the means around their 10% and 90% points. Its count includes its share of the bonds, so a formally empty shell has one too.", "Energies are from the Fermi level, and states are counted down to −12 eV, or −17 for Ti 3d and Al 3p. A shell may have gaps between its marks, so its centre is a mean and needn't be a level. Weight in a distant band can pull a mark far out, and the centre too.", "Densities of states are of both spins, and are converged to about 5%, except beside narrow peaks and in dips. Those at the Fermi level are averaged over about 0.1 eV, so beside a steep edge they take in its tail.", "The rest of the states lies in shells that aren't named, such as most elements' outer s, or in no orbital, as between the atoms. Most metals' empty p shells aren't projected on, so their neighbours' counts and shares take in part of that weight."], "caution": "The crystal's structure or ground state is in some doubt; see the notes after the results.", "values": {"filled_shells": {"Ti 3d": {"electrons_per_atom": 3.0, "centre_eV": -1.79, "lower_mark_eV": -4.0, "upper_mark_eV": -0.3}, "Mn 3d": {"electrons_per_atom": 6.0, "centre_eV": -1.88, "lower_mark_eV": -3.1, "upper_mark_eV": -0.9}, "Al 3p": {"electrons_per_atom": 2.4, "centre_eV": -3.08, "lower_mark_eV": -6.5, "upper_mark_eV": -1.1}}, "states_at_the_fermi_level_per_eV_per_atom": 0.76, "mean_states_per_eV_per_atom_in_ranges_from_the_fermi_level": {"−1.5 to 0 eV": 0.73, "−0.3 to 0 eV": 0.75, "0 to 0.3 eV": 0.71, "0 to 1.5 eV": 1.07}, "shares_at_the_fermi_level_percent": {"Ti 3d": 77, "Al 3p": 10, "Mn 3d": 5, "the rest": 8}, "states_at_the_fermi_level_per_eV_per_atom_of_its_element": {"Ti 3d": 1.18, "Mn 3d": 0.31, "Al 3p": 0.2}}, "structure": {"cell": {"a": 2.977, "c": 13.879}, "sites": [["Ti", "2g", 0, 0, 0.1006], ["Ti", "2g", 0, 0, 0.3639], ["Mn", "1c", 0.5, 0.5, 0], ["Al", "1d", 0.5, 0.5, 0.5], ["Al", "2h", 0.5, 0.5, 0.2328]], "relaxed_in": "r²SCAN", "starting_structure": "a calculated one from the Alexandria database"}, "ground_state": {"method": "r²SCAN", "program": "our DFT code", "energy_above_hull_meV_per_atom": 72, "magnetic_order": "ferrimagnetic", "kind_of_order_is_decided_in_this_method": false}, "notes_on_the_results": {"notes": ["Within 1.5 eV of the Fermi level the density of states, per eV and atom and averaged over about 0.1 eV, is highest (1.83) at +1.40 eV. Within 1.5 eV of the Fermi level it is lowest (0.41) at −0.45 eV.", "The remaining notes are on the crystal's structure and ground state.", "The magnetic order is undecided, since the lowest states are too close to rank with confidence. DFT often gives a metal weak moments that the real one lacks, so this one's may not be real."]}, "run_times": {"this_property": ["Our DFT code, r²SCAN single point with density of states (8 atoms, 432 k-points, 2,420-point k-mesh for the density of states, spin-polarised): 25 s on 16 vCPUs (AMD EPYC)."]}}